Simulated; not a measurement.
{"formula": "PdAuF6", "space_group": "P-1", "property": "effective masses", "method": {"name": "r²SCAN without spin–orbit coupling or phonons, as the bare bands' conductivity masses, averaged over each edge's carriers at 300 K", "program": "The DFT code and BoltzTraP2 26.3.1"}, "notes": ["A carrier's mass is the harmonic mean over directions.", "The distance to the next band is the least at one k-point, among the states within 0.1 eV of the edge.", "Spin–orbit coupling on its heavy atoms can change the masses markedly.", "The moments are held in their order, which a real crystal may have lost at 300 K. Another order, even of nearly the same energy, can halve or double a heavy mass.", "Values are capped at 50 mₑ. A heavier mass is only rough, and the interpolation's noise can make it far too light.", "The remaining notes are on the crystal's structure and ground state.", "With spin–orbit coupling a gap in r²SCAN is usually too narrow, so it needn't be nearer the real one than the gap without.", "r²SCAN can choose the wrong magnetic order, or give one to a crystal that really has none."], "caution": "Some of these results are doubtful; see the notes after them.", "structure": {"cell": {"a": 4.916, "b": 5.009, "c": 5.384, "alpha": 92.28, "beta": 109.15, "gamma": 116.63}, "sites": [["Pd", "1a", 0, 0, 0], ["Au", "1g", 0, 0.5, 0.5], ["F", "2i", 0.1441, 0.7547, 0.2236], ["F", "2i", 0.1897, 0.9282, 0.757], ["F", "2i", 0.4044, 0.3558, 0.2225]], "relaxed_in": "r²SCAN", "starting_structure": "a calculated one from the Open Quantum Materials Database"}, "values": {"electron_mass_mₑ": 3.8, "electron_masses_by_direction_mₑ": {"at 6° from [01−1]": 1.7, "along [011]": 4.7, "normal to the bc plane": "over 50"}, "electron_mass_within_layers_mₑ": 2.5, "electron_density_of_states_mass_mₑ": 6.3, "effective_density_of_conduction_states_at_300_K_per_cm3": 4e+20, "distance_to_the_next_conduction_band_of_its_spin_eV": 0.85, "hole_mass_mₑ": 1.8, "hole_masses_by_direction_mₑ": {"at 15° from [01−1]": 0.68, "at 11° from [011]": 6.2, "normal to the bc plane": "over 50"}, "hole_mass_within_layers_mₑ": 1.2, "hole_density_of_states_mass_mₑ": 4.6, "effective_density_of_valence_states_at_300_K_per_cm3": 2.5e+20, "distance_to_the_next_valence_band_of_its_spin_eV": 0.2}, "ground_state": {"method": "r²SCAN", "program": "dft", "energy_above_hull_meV_per_atom": 53, "magnetic_order": "antiferromagnetic", "kind_of_order_is_decided_in_this_method": false}, "notes_on_the_results": {"notes": ["Electrons: 1.72 mₑ at 6° from [01−1], 4.72 along [011] and 890 normal to the bc plane, with a harmonic mean of 3.78. Within the layers the mass runs from 1.72 mₑ at 6° from [01−1] to 4.72 along [011], with a harmonic mean of 2.52. Their density-of-states mass, with all bands and valleys, is 6.32 mₑ. At the edge's own wavevector, the next band of its spin lies 1.21 eV higher. Among the states within 0.1 eV of the edge, that vertical distance falls to about 0.85 eV.", "Holes: 0.68 mₑ at 15° from [01−1], 6.16 at 11° from [011] and 120 normal to the bc plane, with a harmonic mean of 1.83. Within the layers the mass runs from 0.68 mₑ at 15° from [01−1] to 6.16 at 11° from [011], with a harmonic mean of 1.23. Their density-of-states mass, with all bands and valleys, is 4.63 mₑ. At the edge's own wavevector, the next band of its spin lies 0.40 eV lower. Among the states within 0.1 eV of the edge, that vertical distance falls to about 0.20 eV.", "The gap of these bands, 0.55 eV, is well under HSE06's, 1.71, so their edges may be other states than the real ones, or have other shapes.", "The magnetic cell is twice as large as the crystal's primitive cell. That folds the bands, so the next band can be the same one, brought from another wavevector.", "The remaining notes are on the crystal's structure and ground state.", "The crystal's relaxation began in space group R-3 with 8 atoms in the primitive cell, and didn't keep that symmetry.", "Against the structure on which the magnetic orders were first compared, the lowest one's relaxation strains the crystal by up to 9.4% and shifts atoms by up to 0.27 Å.", "Without a U, the gap in r²SCAN of a compound with moments on an open d shell can be several times too narrow."], "on_the_method": {"known_error": "We have no test on magnets or on bands as narrow as its electrons', whose masses depend strongly on the functional, and whose real carriers often hop as small polarons."}}, "run_times": {"this_property": ["r²SCAN single point with band energies, 6 runs (16 atoms, 400 k-points, spin-polarised): from 27 s (bands at 1 k-point) to 57 s (bands at 320 k-points) on 16 vCPUs (AMD EPYC), summing to 4.6 min.", "BoltzTraP2, band interpolation and Boltzmann transport (16 atoms, 10 bands, 647 irreducible k-points): 10 s on 4 vCPUs (Intel Xeon).", "Together these used 74 vCPU-minutes."]}}